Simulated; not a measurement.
{"material": "amorphous Si₀.₈Sc₀.₂O₁.₆₃N₀.₁₈ on monolayer WS₂", "family": "amorphous insulators on monolayer channels", "design": {"channel": "WS2", "host": "Si", "guest": "Sc", "share": 0.2, "nitrogen": 0.1}, "what": "one periodic stack of amorphous Si₀.₈Sc₀.₂O₁.₆₃N₀.₁₈ and monolayer WS₂, with two interfaces", "formula": "Sc9W12H8N9O76S24Si36", "method": "A stack is periodic, with one perfect trigonal prismatic sheet of 12 formula units between the two faces of a film of the insulator. The film was melted and quenched alone by the learned potential PET-MAD, with every mass set to 25 u, and four hydrogens on each face, which extra anions balance (two H₂O in an oxide). Restraints kept it within 21 Å, the anions apart, and each hydrogen on an anion near its face. That potential, with D3's dispersion, laid the sheet on the film and set the stack's height. Then r²SCAN+rVV10 relaxed its atoms for up to about eight steps at Γ, and r²SCAN at one other k-point lined up the sheet and the film's middle by the potentials at their atoms. The insulator's edges are medians over 6 cells of the glass alone, which PET-MAD quenched and r²SCAN relaxed. They are from PBE0 with 1/ε∞ of exact exchange, in one snapshot of PET-MAD's zero-point and 300 K vibrations. The sheet is cut from the 2H crystal, as r²SCAN+rVV10 relaxes that. Its edges are the free sheet's in HSE06, each moved as spin–orbit coupling moves r²SCAN's. The code is our DFT code, but for the crystal, the spin–orbit shifts and the glass's ε∞, which are VASP's.", "check_against_measurements": {"summary": "This method failed its check, against 20 barriers for holes by photoemission on MoS₂ and WS₂ of one or more layers. A change of insulator was 1.31 eV off (root mean square), where 0.5 was allowed and predicting no change gives 1.28. The values were 1.0 eV off, and the worst, one each of TiO₂ and ZnO, 2.5 eV. Three changes of channel on silica were 0.95 eV off, against 0.57. Six conduction edges by internal photoemission were from 0.4 eV too low to 1.4 eV too high. These figures are from before hydrogen was tethered to the anions in the melt. The channel's gap, which the barrier for electrons subtracts, is unchecked, as are the density, the permittivity and the bonds.", "properties": {}}, "caveats": ["The barriers rest on the dipoles of the film's faces, which the potential and the assumed amount of hydrogen set, and the standard errors leave that out. The potential feels no long-range field, and nothing keeps a film unpolarised. So a stack's barriers are for the film's middle, between faces whose own can differ by 2 eV. An insulator that is grown on a sheet may meet it quite differently, and its screening of the sheet's gap isn't included.", "A stack has a gap if r²SCAN gives it over 0.3 eV at its one k-point. The others are averaged in, and the mean is unsound if they are the majority.", "By our own rule, a cell is partly crystallised if its cations' strongest Bragg peak is over half a perfect crystal's. Glassy ones have 0.15 to 0.4 of it, and some lie between.", "The hybrid's gaps of these glasses can miss those of real films by about 2 eV either way. Silica's is 9.9 eV against a measured 8.9 (Afanas'ev and Stesmans, 2000).", "The quick quench leaves defects in some films, such as molecules of water, or silicon with under four anions."], "against_photoemission": "This very pair wasn't compared. In the check's SiO₂ on monolayer WS₂, the barrier for holes is 0.97 eV above one group's measured value. In the check's SiO₂ on multilayer WS₂, the insulator's conduction edge over the channel's valence edge is 0.59 eV above one group's measured value, and the barrier for holes is 0.85 eV above one group's measured value. Nitrogen moves the valence edge, and this design may miss by another amount.", "this_stack": {"electron_barrier_ev": 2.222, "hole_barrier_ev": 3.108, "r2scan_gap_at_one_k_point_ev": 2.42}, "mean_of_all_stacks": {"electron_barrier_ev": 2.322, "hole_barrier_ev": 3.002, "percent_with_a_gap": 93.75}, "partly_crystallised": false, "strongest_bragg_peak_of_the_cations": 0.172, "closest_pair_across_without_hydrogen": {"atoms": "S–O", "angstrom": 2.98}, "hydrogens_on_no_anion": 0, "oxygens_with_two_or_more_hydrogens": 2, "silicons_with_under_four_anions": 0, "quench_ps": 13.8, "structure_from_learned_potential": {"lattice_angstrom": [[10.97, 0.0, 0.0], [-5.485, 9.5, 0.0], [0.0, 0.0, 25.74]], "sites_fractional": [["W", 0.1556, 0.6561, 0.0602], ["S", 0.8232, 0.3233, 0.9998], ["S", 0.8208, 0.3215, 0.121], ["W", 0.3213, 0.9885, 0.06], ["S", 0.9883, 0.6555, 0.9997], ["S", 0.989, 0.6562, 0.1211], ["W", 0.1549, 0.1555, 0.0603], ["S", 0.8221, 0.8222, 0.9998], ["S", 0.8228, 0.8231, 0.1209], ["W", 0.3219, 0.4894, 0.0601], ["S", 0.9886, 0.1563, 0.9997], ["S", 0.988, 0.1554, 0.1211], ["W", 0.4886, 0.8228, 0.0598], ["S", 0.1553, 0.489, 0.9996], ["S", 0.156, 0.49, 0.1211], ["W", 0.4885, 0.3217, 0.0601], ["S", 0.1549, 0.9893, 0.9993], ["S", 0.1556, 0.9895, 0.1209], ["W", 0.6553, 0.6558, 0.0606], ["S", 0.3224, 0.3226, 0.9996], ["S", 0.3218, 0.3226, 0.1205], ["W", 0.822, 0.9893, 0.0602], ["S", 0.4891, 0.6556, 0.9995], ["S", 0.4882, 0.6567, 0.1207], ["W", 0.6554, 0.1559, 0.0595], ["S", 0.3222, 0.8223, 0.9991], ["S", 0.3223, 0.8227, 0.1206], ["W", 0.8227, 0.4887, 0.0606], ["S", 0.4876, 0.1551, 0.9996], ["S", 0.4888, 0.1549, 0.1201], ["W", 0.9893, 0.8228, 0.0603], ["S", 0.6561, 0.4892, 0.0004], ["S", 0.6551, 0.4884, 0.1212], ["W", 0.9887, 0.3227, 0.0606], ["S", 0.6557, 0.9894, 0.999], ["S", 0.6552, 0.99, 0.1203], ["N", 0.6949, 0.1305, 0.8541], ["O", 0.7647, 0.5103, 0.7268], ["Si", 0.3555, 0.2474, 0.7954], ["O", 0.8202, 0.5318, 0.4356], ["Sc", 0.5082, 0.8931, 0.6028], ["N", 0.9874, 0.1483, 0.6343], ["O", 0.2121, 0.6675, 0.3492], ["N", 0.3189, 0.1333, 0.7451], ["N", 0.5362, 0.3114, 0.6737], ["O", 0.9952, 0.2332, 0.2812], ["O", 0.5668, 0.5749, 0.4501], ["O", 0.9962, 0.9366, 0.2391], ["O", 0.7232, 0.9596, 0.5873], ["Si", 0.5735, 0.941, 0.4503], ["Si", 0.3235, 0.3019, 0.5205], ["Si", 0.1727, 0.0579, 0.7054], ["O", 0.4623, 0.3902, 0.3693], ["O", 0.4486, 0.8439, 0.8423], ["O", 0.6845, 0.2443, 0.7558], ["O", 0.1006, 0.4074, 0.8333], ["N", 0.8942, 0.9266, 0.5149], ["O", 0.1754, 0.919, 0.6811], ["O", 0.2836, 0.3263, 0.4622], ["O", 0.2527, 0.2766, 0.8294], ["O", 0.252, 0.2636, 0.305], ["O", 0.4134, 0.3908, 0.7523], ["O", 0.4589, 0.1083, 0.3218], ["O", 0.4319, 0.1456, 0.422], ["Si", 0.5371, 0.5541, 0.3891], ["N", 0.9002, 0.5491, 0.3392], ["Sc", 0.4612, 0.3249, 0.2852], ["Si", 0.6085, 0.375, 0.8634], ["O", 0.3324, 0.7795, 0.5619], ["Si", 0.5948, 0.5822, 0.5114], ["Si", 0.8255, 0.6375, 0.5876], ["N", 0.7845, 0.7601, 0.6093], ["O", 0.6139, 0.058, 0.496], ["Si", 0.768, 0.8506, 0.5569], ["O", 0.9433, 0.4523, 0.7663], ["Si", 0.964, 0.2552, 0.4059], ["O", 0.7448, 0.4548, 0.8252], ["O", 0.1157, 0.3116, 0.3734], ["Si", 0.4493, 0.8343, 0.7796], ["O", 0.8127, 0.7143, 0.2758], ["O", 0.6827, 0.2901, 0.3782], ["O", 0.7318, 0.3365, 0.5137], ["O", 0.1798, 0.0457, 0.4313], ["Si", 0.074, 0.6872, 0.3422], ["Si", 0.1486, 0.3267, 0.308], ["Si", 0.6892, 0.1885, 0.5384], ["O", 0.6573, 0.4498, 0.2881], ["O", 0.6897, 0.0534, 0.2864], ["Sc", 0.3016, 0.5727, 0.6867], ["Sc", 0.5894, 0.1571, 0.6697], ["O", 0.4255, 0.7982, 0.4653], ["Si", 0.8331, 0.8658, 0.2624], ["O", 0.2208, 0.7016, 0.6651], ["O", 0.5534, 0.484, 0.8798], ["O", 0.4613, 0.7649, 0.295], ["O", 0.2371, 0.4928, 0.2935], ["O", 0.2051, 0.2635, 0.5631], ["Si", 0.1141, 0.9286, 0.2764], ["O", 0.9415, 0.388, 0.4191], ["Si", 0.6617, 0.7421, 0.6586], ["Sc", 0.2885, 0.4637, 0.8052], ["O", 0.8866, 0.1906, 0.7709], ["O", 0.8426, 0.1672, 0.3644], ["Sc", 0.8885, 0.0572, 0.7077], ["Si", 0.7828, 0.4167, 0.7699], ["O", 0.5832, 0.1199, 0.5881], ["Si", 0.6629, 0.4783, 0.6774], ["Si", 0.578, 0.9, 0.2619], ["O", 0.7467, 0.5914, 0.5289], ["O", 0.5105, 0.7357, 0.6434], ["O", 0.7565, 0.1323, 0.6616], ["Si", 0.8401, 0.1256, 0.6094], ["O", 0.1145, 0.9929, 0.3346], ["O", 0.5054, 0.2187, 0.2326], ["Si", 0.767, 0.5877, 0.3172], ["O", 0.1563, 0.4123, 0.7398], ["O", 0.9537, 0.1487, 0.4501], ["Sc", 0.8976, 0.5222, 0.5008], ["Si", 0.8669, 0.9716, 0.4578], ["O", 0.7601, 0.5061, 0.627], ["O", 0.6034, 0.9777, 0.7614], ["Si", 0.2878, 0.769, 0.5001], ["Si", 0.0196, 0.3625, 0.779], ["O", 0.4558, 0.4658, 0.2274], ["Si", 0.8295, 0.4336, 0.3925], ["O", 0.4232, 0.6048, 0.3722], ["O", 0.1401, 0.6205, 0.503], ["Sc", 0.2709, 0.2527, 0.3946], ["O", 0.6897, 0.6329, 0.3613], ["O", 0.4309, 0.958, 0.6623], ["Si", 0.8475, 0.1107, 0.3079], ["O", 0.3243, 0.8535, 0.7516], ["O", 0.6096, 0.7279, 0.5338], ["O", 0.2721, 0.9051, 0.4841], ["Si", 0.0641, 0.9222, 0.3922], ["O", 0.7421, 0.8649, 0.6992], ["O", 0.0281, 0.0146, 0.7326], ["Si", 0.5387, 0.1391, 0.3787], ["Si", 0.7121, 0.1292, 0.7906], ["O", 0.4821, 0.2544, 0.8289], ["O", 0.8443, 0.2186, 0.5599], ["O", 0.2654, 0.0078, 0.2493], ["Sc", 0.1492, 0.6022, 0.592], ["O", 0.9732, 0.6428, 0.5721], ["O", 0.5988, 0.5824, 0.6805], ["O", 0.4698, 0.4417, 0.538], ["O", 0.3469, 0.1641, 0.5153], ["O", 0.7018, 0.9138, 0.4406], ["O", 0.9189, 0.9072, 0.4098], ["O", 0.856, 0.9677, 0.3113], ["O", 0.0821, 0.7852, 0.392], ["O", 0.4752, 0.952, 0.2348], ["O", 0.6878, 0.8523, 0.2348], ["O", 0.5506, 0.0044, 0.3959], ["O", 0.6467, 0.3028, 0.9096], ["O", 0.0892, 0.772, 0.2886], ["Si", 0.1562, 0.2763, 0.6225], ["N", 0.24, 0.2157, 0.6662], ["N", 0.1913, 0.4519, 0.6255], ["Si", 0.2805, 0.8581, 0.692], ["O", 0.4069, 0.6728, 0.7633], ["Si", 0.3881, 0.2798, 0.7025], ["O", 0.8231, 0.3365, 0.245], ["Si", 0.3357, 0.636, 0.328], ["Si", 0.4332, 0.066, 0.2571], ["Si", 0.3132, 0.0603, 0.4673], ["H", 0.7269, 0.314, 0.2392], ["H", 0.8569, 0.4114, 0.2703], ["H", 0.5467, 0.5151, 0.2103], ["H", 0.3883, 0.4247, 0.1988], ["H", 0.6133, 0.563, 0.9014], ["H", 0.7733, 0.1271, 0.874], ["H", 0.6662, 0.2287, 0.891], ["H", 0.5214, 0.9357, 0.8562]]}, "structure_after_r2scan": {"lattice_angstrom": [[10.97, 0.0, 0.0], [-5.485, 9.5, 0.0], [0.0, 0.0, 25.74]], "sites_fractional": [["W", 0.1087, 0.595, 0.0639], ["S", 0.7774, 0.2627, 0.0033], ["S", 0.7744, 0.261, 0.1251], ["W", 0.2752, 0.9282, 0.0632], ["S", 0.9417, 0.5945, 0.0029], ["S", 0.9427, 0.5955, 0.1251], ["W", 0.1085, 0.095, 0.064], ["S", 0.7751, 0.7613, 0.0027], ["S", 0.7758, 0.7621, 0.1247], ["W", 0.2749, 0.4279, 0.0638], ["S", 0.9422, 0.0957, 0.0031], ["S", 0.9416, 0.0943, 0.1252], ["W", 0.4417, 0.7627, 0.0632], ["S", 0.1082, 0.4278, 0.0031], ["S", 0.1092, 0.4289, 0.1252], ["W", 0.4417, 0.2612, 0.064], ["S", 0.108, 0.9285, 0.0026], ["S", 0.1094, 0.9281, 0.1244], ["W", 0.6089, 0.5952, 0.0638], ["S", 0.2754, 0.2615, 0.0029], ["S", 0.275, 0.2614, 0.1251], ["W", 0.7753, 0.9285, 0.0637], ["S", 0.4419, 0.5948, 0.0027], ["S", 0.4415, 0.5964, 0.124], ["W", 0.6085, 0.0957, 0.0633], ["S", 0.2746, 0.7613, 0.0022], ["S", 0.2755, 0.7622, 0.1245], ["W", 0.7757, 0.4283, 0.0642], ["S", 0.4415, 0.0954, 0.0024], ["S", 0.4411, 0.0935, 0.1241], ["W", 0.942, 0.7616, 0.0638], ["S", 0.6089, 0.4283, 0.0038], ["S", 0.6089, 0.4285, 0.125], ["W", 0.9421, 0.2617, 0.0645], ["S", 0.6092, 0.9292, 0.0023], ["S", 0.6084, 0.9295, 0.1239], ["N", 0.7009, 0.1224, 0.8496], ["O", 0.7526, 0.53, 0.7369], ["Si", 0.3764, 0.2809, 0.7923], ["O", 0.8408, 0.5521, 0.4363], ["Sc", 0.5206, 0.9163, 0.6003], ["N", 0.9979, 0.1671, 0.632], ["O", 0.2238, 0.6778, 0.3501], ["N", 0.3324, 0.1599, 0.7436], ["N", 0.5522, 0.333, 0.6721], ["O", 0.0141, 0.2489, 0.2756], ["O", 0.5804, 0.5787, 0.45], ["O", 0.0093, 0.9522, 0.24], ["O", 0.7345, 0.9764, 0.5846], ["Si", 0.5813, 0.9515, 0.4491], ["Si", 0.3301, 0.3143, 0.5178], ["Si", 0.1863, 0.0796, 0.7037], ["O", 0.4759, 0.3967, 0.3668], ["O", 0.4673, 0.8672, 0.8379], ["O", 0.6971, 0.264, 0.7539], ["O", 0.1079, 0.4346, 0.8266], ["N", 0.9019, 0.9392, 0.5118], ["O", 0.1856, 0.9378, 0.6803], ["O", 0.2957, 0.3359, 0.4583], ["O", 0.2806, 0.315, 0.8288], ["O", 0.2693, 0.2777, 0.3016], ["O", 0.4245, 0.4172, 0.7471], ["O", 0.4726, 0.1246, 0.3218], ["O", 0.4352, 0.1582, 0.4205], ["Si", 0.5469, 0.5581, 0.3891], ["N", 0.9143, 0.563, 0.3394], ["Sc", 0.4804, 0.3387, 0.2825], ["Si", 0.6321, 0.3876, 0.8641], ["O", 0.346, 0.7939, 0.5598], ["Si", 0.6039, 0.5916, 0.5118], ["Si", 0.8383, 0.6541, 0.5898], ["N", 0.7962, 0.779, 0.6077], ["O", 0.6205, 0.0621, 0.497], ["Si", 0.7776, 0.8655, 0.5545], ["O", 0.9539, 0.4735, 0.7547], ["Si", 0.9734, 0.2668, 0.4016], ["O", 0.7802, 0.4558, 0.8311], ["O", 0.1254, 0.3168, 0.37], ["Si", 0.4607, 0.8567, 0.7754], ["O", 0.8311, 0.736, 0.2796], ["O", 0.692, 0.3099, 0.3804], ["O", 0.7332, 0.3437, 0.5084], ["O", 0.1837, 0.0545, 0.4327], ["Si", 0.088, 0.701, 0.3422], ["Si", 0.1627, 0.3368, 0.3052], ["Si", 0.6954, 0.2008, 0.5365], ["O", 0.6786, 0.4657, 0.2838], ["O", 0.694, 0.0631, 0.2816], ["Sc", 0.3248, 0.5929, 0.6826], ["Sc", 0.6001, 0.1739, 0.6709], ["O", 0.432, 0.808, 0.462], ["Si", 0.8463, 0.8841, 0.2634], ["O", 0.2357, 0.7193, 0.6628], ["O", 0.6048, 0.5132, 0.8843], ["O", 0.4737, 0.7715, 0.2971], ["O", 0.2485, 0.5047, 0.293], ["O", 0.2076, 0.2758, 0.5588], ["Si", 0.1278, 0.9451, 0.2768], ["O", 0.9553, 0.401, 0.4178], ["Si", 0.6742, 0.763, 0.6569], ["Sc", 0.2982, 0.4913, 0.8016], ["O", 0.8995, 0.2135, 0.7663], ["O", 0.8533, 0.1924, 0.3585], ["Sc", 0.9, 0.0764, 0.7054], ["Si", 0.7957, 0.4346, 0.7702], ["O", 0.5922, 0.1376, 0.5868], ["Si", 0.6741, 0.5007, 0.6812], ["Si", 0.5843, 0.9044, 0.2618], ["O", 0.7507, 0.5948, 0.5327], ["O", 0.5245, 0.7588, 0.6411], ["O", 0.7649, 0.1467, 0.659], ["Si", 0.85, 0.1426, 0.6069], ["O", 0.1289, 0.0099, 0.3355], ["O", 0.5281, 0.2269, 0.2324], ["Si", 0.7815, 0.6004, 0.3165], ["O", 0.1703, 0.4321, 0.7346], ["O", 0.9568, 0.1563, 0.445], ["Sc", 0.905, 0.5321, 0.5024], ["Si", 0.8726, 0.9807, 0.4542], ["O", 0.7896, 0.5396, 0.6359], ["O", 0.6098, 0.0014, 0.7539], ["Si", 0.2978, 0.7809, 0.4985], ["Si", 0.0314, 0.3863, 0.7714], ["O", 0.4805, 0.5019, 0.2361], ["Si", 0.8441, 0.4496, 0.3933], ["O", 0.431, 0.6076, 0.3734], ["O", 0.1494, 0.6336, 0.502], ["Sc", 0.2828, 0.2572, 0.391], ["O", 0.6984, 0.6374, 0.3608], ["O", 0.4392, 0.9773, 0.6597], ["Si", 0.857, 0.1394, 0.301], ["O", 0.3315, 0.8723, 0.7496], ["O", 0.6202, 0.7402, 0.5316], ["O", 0.2836, 0.9188, 0.4838], ["Si", 0.0732, 0.9332, 0.3922], ["O", 0.7541, 0.8824, 0.6986], ["O", 0.0423, 0.0391, 0.7309], ["Si", 0.5497, 0.1573, 0.3792], ["Si", 0.7241, 0.1449, 0.7867], ["O", 0.5096, 0.2934, 0.8227], ["O", 0.8527, 0.2368, 0.5579], ["O", 0.2793, 0.0273, 0.2499], ["Sc", 0.1625, 0.618, 0.5908], ["O", 0.9827, 0.6553, 0.5717], ["O", 0.6058, 0.6017, 0.6779], ["O", 0.4732, 0.4544, 0.5376], ["O", 0.356, 0.1776, 0.515], ["O", 0.7069, 0.9213, 0.4376], ["O", 0.9249, 0.9149, 0.4067], ["O", 0.8684, 0.9959, 0.3083], ["O", 0.0955, 0.799, 0.3918], ["O", 0.4723, 0.9493, 0.2371], ["O", 0.6951, 0.8562, 0.2361], ["O", 0.5635, 0.0239, 0.3963], ["O", 0.6333, 0.2865, 0.9089], ["O", 0.1061, 0.7895, 0.2893], ["Si", 0.1669, 0.293, 0.6191], ["N", 0.253, 0.2342, 0.6623], ["N", 0.2069, 0.4706, 0.6219], ["Si", 0.2899, 0.8753, 0.6896], ["O", 0.4188, 0.6954, 0.7586], ["Si", 0.4008, 0.3016, 0.6989], ["O", 0.8279, 0.3197, 0.2658], ["Si", 0.3463, 0.6437, 0.3295], ["Si", 0.4449, 0.0748, 0.2576], ["Si", 0.3202, 0.0727, 0.4673], ["H", 0.732, 0.294, 0.2563], ["H", 0.8656, 0.4119, 0.2814], ["H", 0.5722, 0.5736, 0.2229], ["H", 0.4101, 0.4988, 0.2111], ["H", 0.6882, 0.6032, 0.891], ["H", 0.7934, 0.1658, 0.8701], ["H", 0.6414, 0.2088, 0.8904], ["H", 0.5477, 0.9598, 0.8506]]}, "definitions": "The barrier for holes is the channel's valence edge less the insulator's, and that for electrons is the insulator's conduction edge less the channel's. By our own rule, the glass's valence edge passes over one filled level for every 20 anions, which in oxides usually puts it 0.2 to 0.7 eV under the highest, and with nitrogen can put it further. Its conduction edge passes over up to as many empty levels that are spread over fewer than ten atoms.", "run_times": ["r²SCAN and HSE06 on the channel in our DFT code, 2 runs (3 to 12 atoms): 22 to 28 s each on 16 vCPUs (AMD EPYC, Intel Xeon).", "melt, quench and vibrations of the glass with PET-MAD, 6 runs (115 atoms): 2,435 to 3,350 s each on 4 vCPUs (AMD EPYC).", "r²SCAN relaxation of the glass in our DFT code, 6 runs (115 atoms): 192 to 335 s each on 16 vCPUs (AMD EPYC, Intel Xeon).", "levels of the glass in our DFT code, once with HSE06 and twice with dielectric-dependent PBE0, 6 runs (115 atoms): 290 to 438 s each on 16 vCPUs (AMD EPYC, Intel Xeon).", "melt and quench of the film with PET-MAD, 16 runs (138 atoms): 1,640 to 3,839 s each on 4 vCPUs (AMD EPYC).", "relaxation of the sheet on the film with PET-MAD and D3, 16 runs (174 atoms): 450 to 1,031 s each on 4 vCPUs (AMD EPYC).", "r²SCAN+rVV10 relaxation of the stack in our DFT code, 16 runs (174 atoms): 57 to 226 s each on 16 vCPUs (AMD EPYC, Intel Xeon)."]}